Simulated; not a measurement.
{"formula": "CaAl2Te4", "space_group": "P4/nbm", "property": "point defect", "of": {"defect": "Te vacancy"}, "method": {"name": "HSE06 supercell at one k-point, with the atoms held where r²SCAN+rVV10 left them after a search in PBEsol, and corrected for its size", "program": "VASP 6.6.1, with our DFT code for the band gap and the permittivities, and pydefect 0.10.1 for the correction", "known_error": "Seven anion vacancies' levels were 0.5 eV from measured ones on average."}, "notes": ["Charges from +2 to −2 were calculated, in a supercell of 56 atoms whose images lie 13.2 Å apart. There, at one mean-value k-point, away from Γ, VASP relaxed 14 defect structures with PBEsol, and then, with r²SCAN+rVV10, the best at each charge that the defect held. A relaxation stops, often at its first step in the second functional, once it is predicted to gain under 4 meV more in the first or 8 meV in the second, and that gain is counted. One that runs out of steps may have up to 50 meV left. The size correction (after Kumagai and Oba) uses a static permittivity of 12.2 to 12.9 by axis.", "Only the nearest neighbours are listed, so longer bonds may be left out.", "The remaining notes are on the crystal's structure and ground state.", "The gap in r²SCAN+rVV10 is typically 20 to 30% too narrow, by our tests.", "With spin–orbit coupling a gap in r²SCAN+rVV10 is usually too narrow, so it needn't be nearer the real one than the gap without."], "structure": {"origin_choice": 2, "cell": {"a": 8.08, "c": 6.703}, "sites": [["Ca", "2a", 0.25, 0.25, 0], ["Al", "2c", 0.75, 0.25, 0], ["Al", "2d", 0.75, 0.25, 0.5], ["Te", "8m", 0.0725, 0.9275, 0.2474]], "relaxed_in": "r²SCAN+rVV10", "starting_structure": "a calculated one, made by putting other elements into a structure from the Materials Project or the Crystallography Open Database and relaxing it with the learned potential PET-OMat"}, "values": {"host_band_gap_eV": 1.98, "stable_charges": [2, 0], "transition_levels": [{"charges": "+2/0", "above_valence_band_eV": 0.86, "below_conduction_band_eV": 1.12}]}, "ground_state": {"method": "r²SCAN+rVV10", "program": "our DFT code", "energy_above_hull_meV_per_atom": 7, "magnetic_order": "none"}, "notes_on_the_results": {"notes": ["VASP then ran HSE06 on five of the defect's structures and on the perfect cell, with the atoms held. Those are the states that were stable in r²SCAN or might become so, and the hybrid hasn't tested any other charge. The valence-band top is the perfect cell's highest level, moved by r²SCAN's step from its k-point to the true top, and the gap of 2.0 eV is HSE06's by our DFT code. These values leave out spin–orbit coupling, which narrows the ground state's gap by 0.12 eV.", "As the Fermi level rises through the gap, the defect's charge goes from +2 to 0. (+2/0) lies 0.86 eV above the valence-band top and 1.12 eV below the conduction-band bottom. It takes more than one electron at once (negative U), and there the charge +1 lies 0.27 eV higher. No negative state was found to be stable in the gap (though the crossing (0/−1) lies only 0.16 eV inside the conduction band).", "Counting from the valence-band top, the study from r²SCAN+rVV10's energies, in the same gap, has (+2/0) at 0.74 eV.", "At a charge of +2, one Al atom nearby moves 1.3 Å away from the site, and then has 4 Te at 2.56 to 2.82 Å and 1 Al at 3.02 Å, while one other Al atom moves 0.9 Å away from the site. At a charge of 0, its 2 nearest Al (at first 2.63 Å away) move about 0.3 Å inwards."]}, "run_times": {"this_property": ["Our DFT code, r²SCAN single point, 2 runs (14 atoms): 10 s (24 k-points) and 15 s (96 k-points) on 4 vCPUs (AMD EPYC).", "Our DFT code, r²SCAN single point with band energies (14 atoms, 24 k-points, bands at 53 k-points): 12 s on 16 vCPUs (AMD EPYC).", "Our DFT code, r²SCAN single point with band energies (14 atoms, 24 k-points, bands at 28 k-points): 20 s on 4 vCPUs (AMD EPYC).", "Our DFT code, HSE06 single point with band energies (14 atoms, 36 k-points, bands at 1 k-point): 53 s on 16 vCPUs (AMD EPYC).", "Our DFT code, r²SCAN single point with band energies (14 atoms, 54 k-points, bands at 4 k-points): 14 s on 4 vCPUs (Intel Xeon).", "Our DFT code, r²SCAN DFPT Γ-point phonons, permittivity and Born charges with their ground state (14 atoms, 36 k-points, further k-points of its own for the field's response): 1.8 min on 16 vCPUs (Intel Xeon).", "pydefect, finite-size charge corrections, 18 runs: 2 to 4 s each on 4 vCPUs, summing to 50 s.", "Its runs, timed or not, include those on the perfect crystal, and the semilocal search for the defect's structures."]}}